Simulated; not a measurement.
{"formula": "Li2RaMnV2O8", "space_group": "P-3", "property": "Bader charges", "method": {"name": "r²SCAN+U (U = 1.7 eV on Mn and 1 eV on V), with Bader's analysis of the density", "program": "our DFT code", "known_error": "In our tests on over 100 crystals, our DFT code's and VASP's mean charges of an element differed by 0.01 e in the median, and by about 0.3 e at most, in perchlorates, where our DFT code's match a calculation with all the electrons."}, "notes": ["Sites are numbered by element in the order of the structure's list, and are given only where an element's atoms differ by 0.05 e or more.", "A Bader charge is not an oxidation state: in a salt it's usually smaller, and in an alloy it also counts how the atoms share the space.", "Our own script averages the atoms' charges, and gives any maximum of the density on a bond between two like atoms of a non-metal or metalloid to those atoms.", "The values leave out spin–orbit coupling.", "The remaining notes are on the crystal's structure and ground state.", "Nearly all the compounds of Ra from which the hull is built are copies of like elements' compounds, so a missing competing phase is likelier than usual.", "In our tests on oxides of divalent Mn or Ni, the gap in r²SCAN with a U was mostly too narrow, by up to 1.8 eV.", "r²SCAN+U can choose the wrong magnetic order, or give one to a crystal that really has none."], "caution": "The crystal's structure or ground state is in some doubt; see the notes after the results.", "values": {"mean_charges_e": {"Li": 0.9, "Ra": 1.65, "Mn": 1.63, "V": 2.24, "O": -1.2}, "charges_of_unlike_sites_e": {"O1": -1.15, "O2": -1.21}, "mean_basin_volumes_Å3": {"Li": 3.2, "Ra": 25.3, "Mn": 9.8, "V": 7.5, "O": 15.2}}, "structure": {"cell": {"a": 5.295, "c": 7.346}, "sites": [["Li", "2d", "1/3", "2/3", 0.2618], ["Ra", "1a", 0, 0, 0], ["Mn", "1b", 0, 0, 0.5], ["V", "2d", "1/3", "2/3", 0.7483], ["O", "2d", "1/3", "2/3", 0.9793], ["O", "6g", 0.0351, 0.3426, 0.6809]], "relaxed_in": "r²SCAN+U (U = 1.7 eV on Mn and 1 eV on V)", "starting_structure": "a guess, made by putting other elements into another crystal's structure, with its cell estimated from like compounds, by learned potentials and a fit to DFT's volumes"}, "ground_state": {"method": "r²SCAN+U", "program": "our DFT code", "energy_above_hull_meV_per_atom": 1, "magnetic_order": "antiferromagnetic", "kind_of_order_is_decided_in_this_method": false}, "notes_on_the_results": {"notes": ["The remaining notes are on the crystal's structure and ground state.", "The magnetic order is undecided, since the lowest states are too close to rank with confidence.", "The gap depends on the order: in r²SCAN+U and on the same k-points, another state, with a net moment of 5.0 μB per formula unit, has a gap that is 0.13 eV narrower."]}, "run_times": {"this_property": ["Our DFT code, r²SCAN+U single point with Bader charges (28 atoms, 96 k-points, spin-polarised): 2.4 min on 16 vCPUs (Intel Xeon)."]}}